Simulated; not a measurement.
{"formula": "CeFe2F8", "space_group": "Cm", "property": "electric field gradients and quadrupole couplings", "method": {"name": "r²SCAN+U (U = 1 eV on Ce and 2.5 eV on Fe)", "program": "dft", "known_error": "In our tests on 74 crystals, none a known magnet or with a U, 83 quadrupole couplings lay typically 10% from the measured ones, but small ones can be far off, and in four salts with nearly degenerate d orbitals Fe's Mössbauer splittings were mostly 1.6 to 3 times too large."}, "notes": ["The gradients are for atoms at rest. Vzz is the tensor's principal value of largest size. A site's number counts its element's sites in the structure's order.", "Spin–orbit coupling is left out, which can move the gradients at and beside Ce. In our tests it moved some heavy elements' by next to nothing, and Bi's in Bi₂Se₃ by over half.", "The gradients are those of the magnetic state, whose order, uneven filling of the orbitals or slight distortion can give a site a gradient or an asymmetry that the structure's symmetry forbids. Where it makes a site's atoms differ, the largest is given.", "The remaining notes are on the crystal's structure and ground state.", "The crystal's structure is within 0.1 Å of space group Fmm2.", "In our tests on five chlorides and bromides, the gap in r²SCAN with a U was up to 1.5 eV too narrow. We have tested no fluoride, whose gap may be several eV too narrow.", "r²SCAN+U can choose the wrong magnetic order, or give one to a crystal that really has none.", "With a U, an order of the d orbitals can distort a crystal far more than it really does."], "caution": "Some of these results are doubtful; see the notes after them.", "values": {"sites": {"Ce": {"Vzz_1e21_V_per_m2": null}, "Fe1": {"Vzz_1e21_V_per_m2": 2.91, "asymmetry": 0.66}, "Fe2": {"Vzz_1e21_V_per_m2": 18.4, "asymmetry": 0.3}, "F1": {"Vzz_1e21_V_per_m2": 8.06, "asymmetry": 0.82, "Vzz_axis": "towards a neighbouring Fe"}, "F2": {"Vzz_1e21_V_per_m2": 6.64, "asymmetry": 0.13, "Vzz_axis": "towards a neighbouring Fe"}, "F3": {"Vzz_1e21_V_per_m2": 7.91, "asymmetry": 0.83, "Vzz_axis": "towards a neighbouring Fe"}, "F4": {"Vzz_1e21_V_per_m2": 6.84, "asymmetry": 0.17, "Vzz_axis": "towards a neighbouring Fe"}, "F5": {"Vzz_1e21_V_per_m2": 6.9, "asymmetry": 0.86, "Vzz_axis": "at 16° to its shortest bond (to Fe)"}, "F6": {"Vzz_1e21_V_per_m2": 8.47, "asymmetry": 0.09, "Vzz_axis": "towards a neighbouring Fe"}}}, "structure": {"cell": {"a": 6.982, "b": 7.004, "c": 6.85, "beta": 120.47}, "sites": [["Ce", "2a", 0, 0, 0], ["Fe", "2a", 0.3085, 0, 0.6179], ["Fe", "2a", 0.6888, 0, 0.379], ["F", "2a", 0.0306, 0, 0.6338], ["F", "2a", 0.3659, 0, 0.1478], ["F", "2a", 0.6037, 0, 0.6301], ["F", "2a", 0.7825, 0, 0.1526], ["F", "4b", 0.186, 0.1893, 0.3725], ["F", "4b", 0.4187, 0.2028, 0.8329]], "relaxed_in": "r²SCAN+U (U = 1 eV on Ce and 2.5 eV on Fe)", "starting_structure": "a calculated one from the Open Quantum Materials Database"}, "ground_state": {"method": "r²SCAN+U", "program": "dft", "energy_above_hull_meV_per_atom": 53, "magnetic_order": "ferrimagnetic"}, "notes_on_the_results": {"notes": ["In 10²¹ V/m², Vzz comes out as −7.93 (asymmetry 0.09) at Ce. That isn't given as a value, since the f shell may be partly filled, and this calculation can't be relied on for which of its orbitals are filled.", "By Löwdin's projections, F1's p orbital along the axis of Vzz holds 1.84 electrons, and the two across it 1.93 each on average; F3's p orbital along the axis of Vzz holds 1.85 electrons, and the two across it 1.93 each on average; F6's p orbital along the axis of Vzz holds 1.81 electrons, and the two across it 1.92 each on average. These counts move charge from anions to cations, so they compare only between sites with like neighbours, and to about 0.03 electron. In our tests an imbalance of under 0.2 electron followed the gradient poorly.", "Where the asymmetry is near 1, Vzz's sign and axis say little.", "The remaining notes are on the crystal's structure and ground state.", "The crystal's relaxation began in space group I-4 with 11 atoms in the primitive cell, and didn't keep that symmetry.", "The electrons with a U may settle in several states, and this is the lowest that a search found in this cell."]}, "run_times": {"this_property": ["r²SCAN+U single point with electric field gradients (11 atoms, 720 k-points, spin-polarised): 3.0 min on 16 vCPUs (Intel Xeon).", "r²SCAN+U single point (11 atoms, 720 k-points, spin-polarised): 4.5 min on 16 vCPUs (Intel Xeon).", "Together these used 2.0 vCPU-hours."]}}